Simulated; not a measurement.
{"formula": "Ba2(O2)F2", "space_group": "P2_1/c", "property": "orbital make-up of the electronic states", "method": {"name": "r²SCAN, with Löwdin's projections of the states", "program": "our DFT code", "known_error": "In our tests on 61 crystals, our DFT code and VASP agreed within 0.05 eV on a centre and 1 point on a share nine times in ten, but another choice of orbitals often changes a share by 10 to 60% of itself, and typically moves a centre by 0.1 eV, or by 0.3 for an early metal's d and 0.7 for a metal's p."}, "notes": ["Our DFT code projects the states on free atoms' orbitals, made orthogonal by Löwdin's method, and our own script averages over energy, so counts and shares are approximate.", "A shell's centre is the mean energy of the middle 80% of its filled states, over all its element's atoms, and its marks are the means around their 10% and 90% points. Its count includes its share of the bonds, so a formally empty shell has one too.", "What a shell has below the lowest energy that is counted, as in the 2s bands of N, O and F, is left out, so its count can be short.", "Energies are from the valence-band top, and states are counted down to −12 eV, or −17 for Ba 5p. A shell may have gaps between its marks, so its centre is a mean and needn't be a level. Weight in a distant band can pull a mark far out, and the centre too.", "The shares of the highest filled and the lowest empty state are means over any states that are degenerate with them. Those within 0.3 eV can differ, since a flatter band nearby can outweigh that state.", "The rest of the states lies in shells that aren't named, such as most elements' outer s, or in no orbital, as between the atoms. At the lowest empty state it is so large that the named shells are a poor description. Most metals' empty p shells aren't projected on, so their neighbours' counts and shares take in part of that weight.", "The empty d shell of Ba is projected on for the shares, and not for the counts.", "The d shell of Ba is wide enough to take in part of the neighbours' states, so its weight in the filled states can be too high.", "These states are calculated without spin–orbit coupling, which would split Ba 5p.", "The remaining notes are on the crystal's structure and ground state.", "The gap in r²SCAN is typically 20 to 30% too narrow, by our tests."], "caution": "The crystal's structure or ground state is in some doubt; see the notes after the results.", "values": {"filled_shells": {"Ba 5p": {"electrons_per_atom": 5.9, "centre_eV": -11.5, "lower_mark_eV": -11.8, "upper_mark_eV": -10.1}, "O 2p": {"electrons_per_atom": 4.7, "centre_eV": -2.84, "lower_mark_eV": -5.4, "upper_mark_eV": -0.3}, "F 2p": {"electrons_per_atom": 5.8, "centre_eV": -4.09, "lower_mark_eV": -4.8, "upper_mark_eV": -3.4}}, "shares_within_0.3_eV_of_the_valence_band_top_percent": {"O 2p": 93, "Ba 5d": 4, "the rest": 2}, "shares_within_0.3_eV_of_the_conduction_band_bottom_percent": {"Ba 5d": 34, "O 2p": 29, "F 2p": 2, "the rest": 35}, "shares_of_the_highest_filled_state_percent": {"O 2p": 96, "Ba 5d": 2, "the rest": 2}, "shares_of_the_lowest_empty_state_percent": {"O 2p": 24, "Ba 5d": 22, "F 2p": 2, "the rest": 52}}, "structure": {"cell": {"a": 6.522, "b": 5.544, "c": 6.313, "beta": 98.67}, "sites": [["Ba", "4e", 0.248, 0.0101, 0.2773], ["O", "4e", 0.4624, 0.1193, 0.9569], ["F", "4e", 0.0137, 0.747, 0.9984]], "relaxed_in": "r²SCAN", "starting_structure": "a calculated one from the Alexandria database"}, "ground_state": {"method": "r²SCAN", "program": "our DFT code", "energy_above_hull_meV_per_atom": 94, "magnetic_order": "none"}, "notes_on_the_results": {"notes": ["The highest energy at which Ba 5p holds most of the states is −11.05 eV, and the next band begins 5.55 eV above that.", "The remaining notes are on the crystal's structure and ground state.", "Another structure of this formula, one from OQMD in space group C2/m, lies 76 meV per atom below the crystal."]}, "run_times": {"this_property": ["Our DFT code, r²SCAN single point with density of states, 2 runs (12 atoms, 80 k-points, 810-point k-mesh for the density of states): 30 to 31 s each on 16 vCPUs (Intel Xeon).", "Of these, the runs added for the analysis of the shells (methods run: r²SCAN) used 8.3 vCPU-minutes.", "Of these, the runs added for the analysis of the band edges (methods run: r²SCAN) used 8.0 vCPU-minutes.", "A calculation may also rest on runs that weren't added for it."]}}